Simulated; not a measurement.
{"formula": "Zn2NiPaO6", "space_group": "C2/c", "property": "orbital make-up of the electronic states", "method": {"name": "r²SCAN+U (U = 2.4 eV on Ni), with Löwdin's projections of the states", "program": "our DFT code", "known_error": "In our tests on eleven compounds of Cr to Ni, VASP's U, which acts on other orbitals than our DFT code's, gave the d states 1 to 9 points more of the valence edge, in one made the lowest empty state another band's, and moved the d states' centre up by up to 0.4 eV and the anion's p down by up to 0.6 in the five where those were compared, while another choice of orbitals often changes a share by 10 to 60% of itself."}, "notes": ["Our DFT code projects the states on free atoms' orbitals, made orthogonal by Löwdin's method, and our own script averages over energy, so counts and shares are approximate.", "A shell's centre is the mean energy of the middle 80% of its filled states, over all its element's atoms, and its marks are the means around their 10% and 90% points. Its count includes its share of the bonds, so a formally empty shell has one too.", "What a shell has below the lowest energy that is counted, as in the 2s bands of N, O and F, is left out, so its count can be short.", "In our tests against measurement (in arXiv:1505.05245 and arXiv:2007.11150), r²SCAN put the d states of Zn and Cd 1.6 to 3.2 eV too high.", "Energies are from the Fermi level, and states are counted down to −12 eV, or −17 for Zn 3d. A shell may have gaps between its marks, so its centre is a mean and needn't be a level. Weight in a distant band can pull a mark far out, and the centre too.", "The U lowers the filled states of the shell that it acts on and raises the empty ones, so these figures depend on its size.", "In reality the 5f states of Pa are much changed by spin–orbit coupling and by correlation, which are left out, so their figures are only a rough guide.", "Densities of states are of both spins, and are converged to about 5%, except beside narrow peaks and in dips. Those at the Fermi level are averaged over about 0.1 eV, so beside a steep edge they take in its tail.", "The rest of the states lies in shells that aren't named, such as most elements' outer s, or in no orbital, as between the atoms. Most metals' empty p shells aren't projected on, so their neighbours' counts and shares take in part of that weight.", "The d shell of Pa is wide enough to take in part of the neighbours' states, so its weight in the filled states and at the Fermi level can be too high.", "The remaining notes are on the crystal's structure and ground state.", "Few compounds of Pa have been made, so a missing competing phase is likelier than usual.", "r²SCAN+U can choose the wrong magnetic order, or give one to a crystal that really has none."], "caution": "Some of these results are doubtful; see the notes after them.", "values": {"filled_shells": {"Zn 3d": {"electrons_per_atom": 9.9, "centre_eV": -4.62, "lower_mark_eV": -5.6, "upper_mark_eV": -2.2}, "Ni 3d": {"electrons_per_atom": 8.1, "centre_eV": -3.4, "lower_mark_eV": -5.5, "upper_mark_eV": -1.3}, "Pa 6d": {"electrons_per_atom": 1.6, "centre_eV": -3.65, "lower_mark_eV": -5.8, "upper_mark_eV": -1.3}, "Pa 5f": {"electrons_per_atom": 1.5, "centre_eV": -1.96, "lower_mark_eV": -4.5, "upper_mark_eV": -0.6}, "O 2p": {"electrons_per_atom": 4.9, "centre_eV": -2.69, "lower_mark_eV": -5.5, "upper_mark_eV": -0.6}}, "states_at_the_fermi_level_per_eV_per_atom": 0.061, "mean_states_per_eV_per_atom_in_ranges_from_the_fermi_level": {"−1.5 to 0 eV": 0.86, "−0.3 to 0 eV": 0.54, "0 to 0.3 eV": 0.04, "0 to 1.5 eV": 0.067}, "shares_at_the_fermi_level_percent": {"O 2p": 72, "Ni 3d": 14, "Zn 3d": 5, "Pa 5f": 4, "Pa 6d": 1, "the rest": 5}, "states_at_the_fermi_level_per_eV_per_atom_of_its_element": {"Zn 3d": 0.016, "Ni 3d": 0.088, "Pa 6d": 0.003, "Pa 5f": 0.022, "O 2p": 0.073}}, "structure": {"cell": {"a": 10.467, "b": 9.084, "c": 5.293, "beta": 103.77}, "sites": [["Zn", "8f", 0.2101, 0.0996, 0.3326], ["Ni", "4e", 0, 0.4143, 0.25], ["Pa", "4e", 0, 0.7868, 0.25], ["O", "8f", 0.0989, 0.4154, 0.6017], ["O", "8f", 0.1127, 0.2615, 0.1318], ["O", "8f", 0.1361, 0.0719, 0.6287]], "relaxed_in": "r²SCAN+U (U = 2.4 eV on Ni)", "starting_structure": "a calculated one from the Alexandria database"}, "ground_state": {"method": "r²SCAN+U", "program": "our DFT code", "energy_above_hull_meV_per_atom": 108, "magnetic_order": "ferromagnetic", "kind_of_order_is_decided_in_this_method": false}, "notes_on_the_results": {"notes": ["Averaged over about 0.1 eV, the curve that gives the ranges' means has 0.135 at its own Fermi level, so the figures at the Fermi level depend much on how the states are smeared and sampled.", "Within 1.5 eV of the Fermi level the density of states, per eV and atom and averaged over about 0.1 eV, is highest (1.10) at −1.30 eV. Within 1.5 eV of the Fermi level it is lowest (0.000) at the upper end of that range.", "The remaining notes are on the crystal's structure and ground state.", "The magnetic order is undecided, since the lowest states are too close to rank with confidence.", "The gap depends on the order: in r²SCAN+U and on the same k-points, another state, with opposed spins and no net moment, has a gap of 0.21 eV.", "The electrons with a U may settle in several states, and this is the lowest that a search found in this cell.", "The crystal comes out as a metal with its U, which suits insulators: a U favours moments, and an order of charges or orbitals that would open a gap can be missed.", "Spin–orbit coupling takes the ground state's density of states at the Fermi level from 0.06 to 0.13 per eV per atom."]}, "run_times": {"this_property": ["Our DFT code, r²SCAN+U single point with density of states (20 atoms, 252 k-points, 1,300-point k-mesh for the density of states, spin-polarised): 5.6 min on 16 vCPUs (Intel Xeon)."]}}